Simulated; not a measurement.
{"formula": "BaPd4Ag2", "space_group": "I4/mmm", "property": "optical response and colour of a metal", "method": {"name": "r²SCAN", "program": "dft", "known_error": "In our tests on 21 metals, its reflectance near 633 nm missed the measured one by 4 percentage points in the median, but by 19 to 28 in copper, TiN and AuAl₂, and in an earlier test by 38 in VN."}, "notes": ["The spectrum is that of independent particles, without local fields or spin–orbit coupling. The free electrons' damping isn't calculated, but taken as 0.1 eV. The transitions between bands are smeared by 0.1 eV, and their lifetimes, which would smooth peaks and dips, are left out.", "A reflectance is a flat surface's at normal incidence, and the colour is that of its mirror reflection in daylight. They and ε are means over polarisations. The film is free-standing and has that mean ε, and the sunlight is AM1.5G. The sphere is far smaller than the wavelength, and a value for a range is a mean over photon energy. The dip is the lowest clear local minimum from 390 to 750 nm, and its place is only rough.", "r²SCAN puts the filled d bands of Ag too high, so any transitions from them begin too low, in a true metal by some tenths of an eV.", "The lowest plasmon is taken as the first energy at which ε₁ rises through zero with an ε₂ under 2, or under 5 if that zero is sharp."], "structure": {"cell": {"a": 6.989, "c": 5.449}, "sites": [["Ba", "2a", 0, 0, 0], ["Pd", "8h", 0.303, 0.303, 0], ["Ag", "4d", 0, 0.5, 0.25]], "relaxed_in": "r²SCAN", "starting_structure": "a calculated one from the Alexandria database"}, "values": {"unscreened_plasma_energy_of_free_electrons_eV": 3.51, "least_unscreened_plasma_energy_over_polarisations_eV": 3.33, "polarisation_of_plasmon_and_onset": "along c", "lowest_plasmon_eV": null, "interband_onset_eV": null, "reflectance_percent": {"450 nm": 45, "550 nm": 44, "633 nm": 47, "650 nm": 47}, "permittivity_at_633_nm": {"ε1": 0.81, "ε2": 14}, "dip_in_reflectance": {"wavelength_nm": 510, "reflectance_percent": 42}, "interband_ε2": {"0.5 eV": 39, "0.75 eV": 37, "1 eV": 27, "1.25 eV": 22, "1.5 eV": 17, "2 eV": 13, "3 eV": 14, "5 eV": 5.0}, "colour_CIELAB": {"L*": 72, "a*": 4, "b*": 0, "C*": 4}, "sunlight_absorbed_by_an_opaque_piece_percent": 47, "daylight_through_a_10_nm_film_percent": 34, "width_of_hyperbolic_range_eV": 0.0, "absorption_of_a_small_sphere_in_water_um2_per_um3": {"400 to 700 nm": 17, "700 to 1350 nm": 7.4}, "mean_interband_ε2_from_800_to_2500_nm": 28}, "ground_state": {"method": "r²SCAN", "program": "dft", "energy_above_hull_meV_per_atom": 89, "magnetic_order": "none"}, "notes_on_the_results": {"notes": ["The free electrons' plasma energy is 3.51 eV (3.3 across c and 3.8 along c). The plasmon is given for light polarised along c, where the crystal conducts best. That polarisation's ε₁ first rises through zero at 1.07 eV, but with an ε₂ of 17 that is too damped to count as a plasmon. That polarisation has no plasmon up to 24 eV.", "For light polarised along c, the ε₂ of the transitions between bands is already over 1 at 0.3 eV, the lowest energy that is looked at, so no onset is given.", "At 633 nm, by axis, ε is −0.55 + 14i across c and 3.5 + 13i along c. Depending on the polarisation, it reflects 49% across c and 43% along c, a contrast of 6 points.", "The absorption of a small sphere of it in water has no strong, clear peak between 0.5 and 5 eV, but rises to 100 μm² per μm³ by 5 eV. The sphere's plasmon needs ε₁ near −3.5 and a small ε₂.", "From 1.08 eV to 2.28 eV, ε₁ is negative for one polarisation and positive for another, and that is the widest of several such stretches. But to count as hyperbolic it has to be larger in size than ε₂ in both, and no such range is 0.05 eV wide. Within that stretch it comes nearest at 1.68 eV, where ε is −2.3 + 17i across c and 1.9 + 14i along c."]}, "run_times": {"this_property": ["r²SCAN single point with independent-particle optics (7 atoms, 8×8×8 k-mesh, 126 bands, k·p interpolation between the k-points): 1.7 min on 4 vCPUs (Intel Xeon)."]}}